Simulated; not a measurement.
{"material": "Ir(111) on LaScO₃(010) (orthorhombic perovskite structure)", "family": "metal films on oxides and halides", "design": {"metal": "Ir(111)", "substrate": "LaScO3(010)"}, "interface": "Ir(111) on LaScO₃(010) (orthorhombic perovskite structure)", "metal_structure": "fcc", "model": "A clean film on a clean face, at 0 K. It is strained to a common cell with at least six of its atoms to a layer, and never to a smaller one or a multiple of that, even where the two lattices match, so it usually meets the face at many different sites. The work of adhesion is the work to part them, or twice the metal's surface energy if that is less. The contact angle follows from it by the Young–Dupré equation.", "method": "r²SCAN+rVV10 with PAW at 450 eV, in the DFT code. The learned potential PET-MAD searched for the face's reconstruction and the film's placing, and DFT relaxed the lowest that it found, with the ceramic's lower half held and the film's outer layers rigid. There is no dipole correction. The ceramic's surface energy is that of the lowest reconstruction that PET-MAD found in short searches of the face's smallest cell and of larger ones, by r²SCAN+rVV10, with its own PAW datasets and a smooth cutoff centred on 540 eV. It was relaxed on the slab's top, and the underside's share was taken off, so that the value is for a slab with it on both faces. A longer search might lower it. Each material's crystal, the ceramic's surface energy, the metal's and an insulator's band edges were calculated once beforehand, and aren't among this design's timed runs. The crystals and edges are from the DFT code, and a surface energy whose method isn't given above is from the DFT code.", "check_against_measurements": {"summary": "The work of adhesion was compared with published wetting, mostly read at second hand (Harding 1970, Ogino 1973, Li 1992, Gladkikh 2015, and others). Nearly all is of liquid drops, whose works were divided by 0.78, the median ratio of the liquids' measured tensions to the calculated surface energies. On 46 pairs, changes were 0.73 J/m² off, against 0.84 for predicting none, but changes of substrate alone were no better than predicting none, and Fe, Co and Ni on silica came out about 1 J/m² too low. So the least change is supported only for a change of metal. A single contact angle, fitted to all pairs, does better, at 0.60. Pairs that reacted in the laboratory were left out, though some are allowed here, such as Ti on MgO. The angle was not scored, and the height and the barrier are unchecked. Three pairs that were found later, on Y₂O₃ and BaTiO₃, were missed by 0.4 to 0.6 J/m², and leave those figures nearly as they are. Only 16 of the listed crystals were compared, so the rest are unchecked, as are films of Sb, Bi and compounds.", "properties": {"work of adhesion": {"bar": "missed, with an error in a change of 0.73 J/m² where at most 0.45 was allowed, and 73% of signs right where 80% were needed", "least_change_taken_as_resolved": "0.8 J/m²"}}, "failed": {"a work of adhesion's change between two substrates": "an error in a change of 0.68 J/m², against a bar of 0.45 and 0.60 for predicting no change"}}, "warnings": ["This face is polar, so half of its outermost plane was moved to the slab's other side. A real one may be compensated otherwise."], "caution": "Some of these results are doubtful; see the notes after them.", "work_of_adhesion_J_per_m2": null, "work_to_part_J_per_m2": null, "work_to_part_before_sides_relax_J_per_m2": null, "work_to_part_by_PET_MAD_J_per_m2": null, "given_back_as_sides_relax_J_per_m2": null, "contact_angle_degrees": null, "metal_surface_energy_J_per_m2": 2.91, "ceramic_surface_energy_mean_of_both_faces_J_per_m2": 1.75, "first_layer_above_highest_ceramic_atom_angstrom": 2.06, "first_layer_to_nearest_ceramic_atom": {"Ir–Sc": {"least_angstrom": 2.54, "mean_angstrom": 3.29, "film_atoms": 15, "film_atoms_near_the_least": 3, "near_means_within_angstrom": 0.35}, "Ir–O": {"least_angstrom": 2.0, "mean_angstrom": 3.14, "film_atoms": 15, "film_atoms_near_the_least": 3, "near_means_within_angstrom": 0.35}, "Ir–La": {"least_angstrom": 4.22, "mean_angstrom": 4.54, "film_atoms": 15, "film_atoms_near_the_least": 9, "near_means_within_angstrom": 0.35}}, "in_the_top_angstrom_of_a_cell_of_the_bare_face": "1 Sc and 2 O, for the reconstruction under the film", "area_angstrom2": 98.2, "film_principal_strains": [0.0359, -0.0078], "angle_as_laid_between_film_shortest_in_plane_bond_and_face_shortest_repeat_degrees": 16.2, "k_mesh": [3, 2, 1], "electron_barrier_with_HSE06_edges_eV": null, "ceramic_HSE06_gap_on_its_mesh_eV": 5.86, "barrier_range_over_the_middle_atoms_eV": null, "barrier_definition": "The bulk's HSE06 conduction edge, lined up on the electrostatic potential at the slab's middle atoms, less the slab's r²SCAN+rVV10 Fermi level. The range is the span of those atoms' line-ups. That span is between single sites of a thin, relaxed slab, and isn't the mean's error. In 173 test designs the innermost atoms alone moved the mean by at most about 0.25 eV.", "bulk_HSE06_and_r2SCAN_edges_seconds_on_16_CPUs": 309, "crystals": ["LaScO₃ is indexed in Pnma, with a = 5.776 Å, b = 8.071 Å, c = 5.665 Å, as DFT relaxed it. It started from the Crystallography Open Database's entry 1532823, which PET-MAD relaxed first."], "structure_relaxed_by_PET_MAD": {"cell_angstrom": [[5.665, 5.776, 0.0], [-11.329, 5.776, 0.0], [0.0, 0.0, 35.891]], "elements": ["Sc", "Sc", "Sc", "O", "O", "O", "O", "O", "O", "La", "La", "La", "La", "La", "La", "O", "O", "O", "O", "O", "O", "O", "O", "O", "O", "O", "O", "Sc", "Sc", "Sc", "Sc", "Sc", "Sc", "O", "O", "O", "O", "O", "O", "La", "La", "La", "La", "La", "La", "O", "O", "O", "O", "O", "O", "O", "O", "O", "O", "O", "O", "Sc", "Sc", "Sc", "Sc", "Sc", "Sc", "O", "O", "O", "O", "O", "O", "La", "La", "La", "La", "La", "La", "O", "O", "O", "O", "O", "O", "O", "O", "O", "O", "O", "O", "Sc", "Sc", "Sc", "Sc", "Sc", "Sc", "O", "O", "O", "O", "O", "O", "La", "La", "La", "La", "La", "La", "O", "O", "O", "O", "O", "O", "O", "O", "O", "O", "O", "O", "Sc", "Sc", "Sc", "Ir", "Ir", "Ir", "Ir", "Ir", "Ir", "Ir", "Ir", "Ir", "Ir", "Ir", "Ir", "Ir", "Ir", "Ir", "Ir", "Ir", "Ir", "Ir", "Ir", "Ir", "Ir", "Ir", "Ir", "Ir", "Ir", "Ir", "Ir", "Ir", "Ir", "Ir", "Ir", "Ir", "Ir", "Ir", "Ir", "Ir", "Ir", "Ir", "Ir", "Ir", "Ir", "Ir", "Ir", "Ir", "Ir", "Ir", "Ir", "Ir", "Ir", "Ir", "Ir", "Ir", "Ir", "Ir", "Ir", "Ir", "Ir", "Ir", "Ir"], "positions_angstrom": [[-2.924, 8.755, 5.5], [2.74, 2.979, 5.5], [-2.924, 2.979, 5.5], [-4.271, 7.543, 5.837], [1.393, 1.767, 5.837], [1.393, 7.543, 5.837], [-3.883, 10.283, 5.894], [1.782, 4.508, 5.894], [-3.883, 4.508, 5.894], [-2.969, 6.034, 7.429], [-8.633, 6.034, 7.429], [2.696, 6.034, 7.429], [-5.485, 9.017, 7.424], [0.179, 3.242, 7.424], [-5.485, 3.242, 7.424], [-2.118, 8.45, 7.278], [-7.783, 8.45, 7.278], [-2.118, 2.675, 7.278], [-6.37, 5.476, 7.501], [4.959, 5.476, 7.501], [-0.705, 5.476, 7.501], [-4.006, 10.343, 9.017], [1.659, 4.567, 9.017], [-4.006, 4.567, 9.017], [-4.473, 7.485, 8.992], [1.191, 1.709, 8.992], [1.191, 7.485, 8.992], [-2.798, 8.665, 9.463], [-8.462, 8.665, 9.463], [-2.798, 2.889, 9.463], [-5.719, 5.791, 9.402], [5.61, 5.791, 9.402], [-0.055, 5.791, 9.402], [-1.674, 6.984, 9.883], [-7.339, 6.984, 9.883], [-1.674, 1.208, 9.883], [-6.839, 4.072, 9.923], [-6.839, 9.847, 9.923], [-1.174, 4.072, 9.923], [-8.449, 5.53, 11.47], [2.88, 5.53, 11.47], [-2.785, 5.53, 11.47], [-0.055, 8.411, 11.471], [-5.719, 8.411, 11.471], [-0.055, 2.636, 11.471], [-3.376, 8.834, 11.447], [2.289, 3.058, 11.447], [-3.376, 3.058, 11.447], [-5.114, 5.961, 11.461], [-10.779, 5.961, 11.461], [0.55, 5.961, 11.461], [-6.822, 4.068, 13.063], [-6.822, 9.844, 13.063], [-1.158, 4.068, 13.063], [-1.675, 6.956, 13.063], [-7.339, 6.956, 13.063], [-1.675, 1.18, 13.063], [-5.665, 5.776, 13.481], [0.0, 0.0, 13.481], [-0.0, 5.776, 13.481], [-2.832, 8.664, 13.481], [2.832, 2.888, 13.481], [-2.832, 2.888, 13.481], [-4.509, 7.481, 13.91], [1.145, 1.72, 13.881], [1.139, 7.501, 13.869], [-3.966, 10.381, 13.86], [1.684, 4.605, 13.872], [-3.984, 4.605, 13.882], [-2.903, 6.026, 15.508], [-8.571, 6.03, 15.491], [2.793, 6.013, 15.498], [-5.61, 8.904, 15.536], [0.054, 3.16, 15.5], [-5.608, 3.116, 15.492], [-2.262, 8.442, 15.524], [-7.927, 8.441, 15.498], [-2.277, 2.693, 15.477], [-6.231, 5.568, 15.534], [5.133, 5.561, 15.494], [-0.572, 5.611, 15.505], [-3.996, 10.325, 17.005], [1.639, 4.571, 16.98], [-4.015, 4.598, 17.049], [-4.507, 7.446, 17.136], [1.172, 1.665, 17.0], [1.191, 7.429, 16.981], [-2.834, 8.652, 17.605], [2.767, 2.861, 17.579], [-2.879, 2.86, 17.513], [-5.681, 5.754, 17.546], [-11.258, 5.769, 17.503], [0.038, 5.795, 17.534], [-1.621, 6.97, 18.086], [-7.34, 6.945, 18.069], [-1.636, 1.17, 17.913], [-6.826, 4.088, 18.097], [-6.797, 9.832, 17.904], [-1.191, 4.103, 17.907], [-8.32, 5.399, 19.71], [3.037, 5.426, 19.541], [-2.729, 5.362, 19.526], [-0.064, 8.412, 19.755], [-5.745, 8.423, 19.514], [-0.178, 2.613, 19.542], [-3.487, 8.954, 19.519], [2.074, 3.224, 19.435], [-3.533, 3.189, 19.42], [-5.094, 5.948, 19.705], [-10.531, 5.986, 19.57], [0.734, 6.056, 19.592], [-6.691, 4.08, 21.502], [-6.719, 9.922, 20.864], [-1.172, 4.299, 20.84], [-0.725, 7.143, 21.685], [-7.353, 6.84, 21.512], [-1.391, 1.134, 20.933], [-5.751, 5.756, 21.597], [5.618, 5.654, 21.414], [0.18, 5.481, 21.462], [-7.19, 14.05, 23.847], [-5.264, 15.889, 23.908], [-7.94, 16.686, 23.86], [-10.46, 17.536, 23.945], [-13.277, 18.376, 23.615], [-4.559, 13.299, 23.826], [-3.396, 17.884, 23.834], [-6.119, 18.733, 23.721], [-8.744, 19.481, 23.849], [-11.307, 20.234, 23.854], [-2.668, 15.241, 23.842], [-9.787, 14.817, 23.849], [-12.502, 15.585, 23.66], [-9.467, 22.145, 23.812], [-0.792, 17.132, 23.971], [-6.05, 12.91, 26.042], [-4.14, 14.807, 26.05], [-6.812, 15.582, 26.032], [-9.447, 16.34, 26.055], [-12.111, 17.134, 25.968], [-14.708, 17.911, 25.96], [-2.32, 16.755, 26.058], [-4.948, 17.551, 25.977], [-7.566, 18.298, 25.992], [-10.224, 19.103, 26.048], [-12.863, 19.813, 25.976], [-8.716, 13.666, 26.024], [-5.708, 20.218, 25.947], [-8.289, 21.009, 25.983], [-10.958, 21.761, 26.038], [-4.95, 11.755, 28.178], [-3.062, 13.68, 28.178], [-5.705, 14.45, 28.178], [-8.348, 15.22, 28.178], [-10.992, 15.99, 28.178], [-13.635, 16.761, 28.178], [-1.173, 15.606, 28.178], [-3.817, 16.376, 28.178], [-6.46, 17.146, 28.178], [-9.104, 17.916, 28.178], [-11.747, 18.686, 28.178], [-1.929, 18.301, 28.178], [-4.572, 19.071, 28.178], [-7.216, 19.841, 28.178], [-9.859, 20.611, 28.178], [-7.216, 14.065, 30.391], [-5.327, 15.99, 30.391], [-7.971, 16.761, 30.391], [-10.614, 17.531, 30.391], [-13.258, 18.301, 30.391], [-4.572, 13.295, 30.391], [-3.439, 17.916, 30.391], [-6.083, 18.686, 30.391], [-8.726, 19.456, 30.391], [-11.37, 20.226, 30.391], [-2.684, 15.22, 30.391], [-9.859, 14.835, 30.391], [-12.502, 15.606, 30.391], [-9.481, 22.151, 30.391], [-0.796, 17.146, 30.391]]}, "structure_relaxed_by_DFT": {"cell_angstrom": [[5.665, 5.776, 0.0], [-11.329, 5.776, 0.0], [0.0, 0.0, 35.891]], "elements": ["Sc", "Sc", "Sc", "O", "O", "O", "O", "O", "O", "La", "La", "La", "La", "La", "La", "O", "O", "O", "O", "O", "O", "O", "O", "O", "O", "O", "O", "Sc", "Sc", "Sc", "Sc", "Sc", "Sc", "O", "O", "O", "O", "O", "O", "La", "La", "La", "La", "La", "La", "O", "O", "O", "O", "O", "O", "O", "O", "O", "O", "O", "O", "Sc", "Sc", "Sc", "Sc", "Sc", "Sc", "O", "O", "O", "O", "O", "O", "La", "La", "La", "La", "La", "La", "O", "O", "O", "O", "O", "O", "O", "O", "O", "O", "O", "O", "Sc", "Sc", "Sc", "Sc", "Sc", "Sc", "O", "O", "O", "O", "O", "O", "La", "La", "La", "La", "La", "La", "O", "O", "O", "O", "O", "O", "O", "O", "O", "O", "O", "O", "Sc", "Sc", "Sc", "Ir", "Ir", "Ir", "Ir", "Ir", "Ir", "Ir", "Ir", "Ir", "Ir", "Ir", "Ir", "Ir", "Ir", "Ir", "Ir", "Ir", "Ir", "Ir", "Ir", "Ir", "Ir", "Ir", "Ir", "Ir", "Ir", "Ir", "Ir", "Ir", "Ir", "Ir", "Ir", "Ir", "Ir", "Ir", "Ir", "Ir", "Ir", "Ir", "Ir", "Ir", "Ir", "Ir", "Ir", "Ir", "Ir", "Ir", "Ir", "Ir", "Ir", "Ir", "Ir", "Ir", "Ir", "Ir", "Ir", "Ir", "Ir", "Ir", "Ir"], "positions_angstrom": [[-2.924, 8.755, 5.5], [2.74, 2.979, 5.5], [-2.924, 2.979, 5.5], [-4.271, 7.543, 5.837], [1.393, 1.767, 5.837], [1.393, 7.543, 5.837], [-3.883, 10.283, 5.894], [1.782, 4.508, 5.894], [-3.883, 4.508, 5.894], [-2.969, 6.034, 7.429], [-8.633, 6.034, 7.429], [2.696, 6.034, 7.429], [-5.485, 9.017, 7.424], [0.179, 3.242, 7.424], [-5.485, 3.242, 7.424], [-2.118, 8.45, 7.278], [-7.783, 8.45, 7.278], [-2.118, 2.675, 7.278], [-6.37, 5.476, 7.501], [4.959, 5.476, 7.501], [-0.705, 5.476, 7.501], [-4.006, 10.343, 9.017], [1.659, 4.567, 9.017], [-4.006, 4.567, 9.017], [-4.473, 7.485, 8.992], [1.191, 1.709, 8.992], [1.191, 7.485, 8.992], [-2.798, 8.665, 9.463], [-8.462, 8.665, 9.463], [-2.798, 2.889, 9.463], [-5.719, 5.791, 9.402], [5.61, 5.791, 9.402], [-0.055, 5.791, 9.402], [-1.674, 6.984, 9.883], [-7.339, 6.984, 9.883], [-1.674, 1.208, 9.883], [-6.839, 4.072, 9.923], [-6.839, 9.847, 9.923], [-1.174, 4.072, 9.923], [-8.449, 5.53, 11.47], [2.88, 5.53, 11.47], [-2.785, 5.53, 11.47], [-0.055, 8.411, 11.471], [-5.719, 8.411, 11.471], [-0.055, 2.636, 11.471], [-3.376, 8.834, 11.447], [2.289, 3.058, 11.447], [-3.376, 3.058, 11.447], [-5.114, 5.961, 11.461], [-10.779, 5.961, 11.461], [0.55, 5.961, 11.461], [-6.822, 4.068, 13.063], [-6.822, 9.844, 13.063], [-1.158, 4.068, 13.063], [-1.675, 6.956, 13.063], [-7.339, 6.956, 13.063], [-1.675, 1.18, 13.063], [-5.665, 5.776, 13.481], [0.0, 0.0, 13.481], [0.0, 5.776, 13.481], [-2.832, 8.664, 13.481], [2.832, 2.888, 13.481], [-2.832, 2.888, 13.481], [-4.499, 7.476, 13.924], [1.159, 1.71, 13.901], [1.155, 7.488, 13.886], [-3.986, 10.366, 13.887], [1.669, 4.593, 13.892], [-3.999, 4.596, 13.894], [-2.898, 6.022, 15.488], [-8.575, 6.042, 15.479], [2.785, 6.019, 15.487], [-5.612, 8.911, 15.511], [0.045, 3.165, 15.483], [-5.61, 3.123, 15.471], [-2.275, 8.47, 15.534], [-7.936, 8.473, 15.511], [-2.295, 2.728, 15.489], [-6.232, 5.607, 15.538], [5.139, 5.589, 15.506], [-0.564, 5.64, 15.515], [-3.984, 10.356, 17.071], [1.642, 4.598, 17.023], [-4.021, 4.626, 17.066], [-4.511, 7.475, 17.183], [1.152, 1.698, 17.042], [1.168, 7.456, 17.024], [-2.819, 8.661, 17.585], [2.762, 2.875, 17.573], [-2.899, 2.878, 17.505], [-5.689, 5.773, 17.52], [-11.271, 5.788, 17.487], [0.025, 5.807, 17.521], [-1.623, 6.985, 18.091], [-7.356, 6.951, 18.043], [-1.641, 1.194, 17.912], [-6.822, 4.098, 18.08], [-6.824, 9.86, 17.905], [-1.223, 4.128, 17.903], [-8.333, 5.428, 19.636], [3.029, 5.448, 19.502], [-2.775, 5.398, 19.498], [-0.072, 8.409, 19.723], [-5.697, 8.476, 19.473], [-0.181, 2.645, 19.489], [-3.441, 8.965, 19.54], [2.063, 3.236, 19.456], [-3.578, 3.212, 19.419], [-5.165, 5.972, 19.721], [-10.556, 5.987, 19.567], [0.712, 6.058, 19.604], [-6.67, 4.052, 21.595], [-6.718, 9.939, 20.878], [-1.242, 4.344, 20.852], [-0.684, 7.144, 21.753], [-7.436, 6.804, 21.61], [-1.4, 1.183, 20.944], [-5.784, 5.769, 21.589], [5.616, 5.695, 21.39], [0.176, 5.447, 21.43], [-7.161, 14.022, 23.808], [-5.245, 15.887, 23.872], [-7.898, 16.635, 23.828], [-10.398, 17.523, 23.892], [-13.275, 18.346, 23.671], [-4.539, 13.287, 23.814], [-3.368, 17.87, 23.813], [-6.08, 18.705, 23.74], [-8.733, 19.496, 23.817], [-11.302, 20.223, 23.817], [-2.645, 15.224, 23.828], [-9.774, 14.814, 23.819], [-12.462, 15.559, 23.694], [-9.458, 22.124, 23.799], [-0.789, 17.11, 23.93], [-6.043, 12.896, 26.005], [-4.133, 14.787, 26.019], [-6.802, 15.574, 25.99], [-9.428, 16.319, 26.015], [-12.094, 17.129, 25.918], [-14.71, 17.885, 25.938], [-2.306, 16.736, 26.025], [-4.944, 17.537, 25.944], [-7.553, 18.282, 25.941], [-10.209, 19.085, 25.999], [-12.851, 19.797, 25.939], [-8.705, 13.652, 25.978], [-5.698, 20.216, 25.916], [-8.285, 20.991, 25.952], [-10.947, 21.736, 26.007], [-4.936, 11.746, 28.139], [-3.048, 13.671, 28.139], [-5.692, 14.441, 28.139], [-8.335, 15.211, 28.139], [-10.978, 15.981, 28.139], [-13.622, 16.751, 28.139], [-1.16, 15.596, 28.139], [-3.803, 16.366, 28.139], [-6.447, 17.136, 28.139], [-9.09, 17.906, 28.139], [-11.734, 18.676, 28.139], [-1.915, 18.291, 28.139], [-4.559, 19.062, 28.139], [-7.202, 19.832, 28.139], [-9.846, 20.602, 28.139], [-7.202, 14.056, 30.353], [-5.314, 15.981, 30.353], [-7.957, 16.751, 30.353], [-10.601, 17.521, 30.353], [-13.244, 18.291, 30.353], [-4.559, 13.286, 30.353], [-3.426, 17.906, 30.353], [-6.069, 18.676, 30.353], [-8.713, 19.447, 30.353], [-11.356, 20.217, 30.353], [-2.67, 15.211, 30.353], [-9.846, 14.826, 30.353], [-12.489, 15.596, 30.353], [-9.468, 22.142, 30.353], [-0.782, 17.136, 30.353]]}, "notes_on_the_results": {"warnings": ["The ceramic's top, from which the height is taken, is at its highest O, and 0.30 Å above the bare face's. Of the atoms in its outer 1 Å, 3 of 6 O have risen by 0.49 to 0.63 Å, 1 of 3 Sc has risen by 0.13 Å and 3 of 6 O have sunk by 0.18 to 0.21 Å. The rest have kept their heights within 0.1 Å.", "The film wasn't laid on the reconstruction whose surface energy is given, but on a costlier one. On the lower one its height, its structure and any barrier could differ a good deal."], "why_null": "Values of work_of_adhesion_J_per_m2, work_to_part_J_per_m2, work_to_part_before_sides_relax_J_per_m2, work_to_part_by_PET_MAD_J_per_m2, given_back_as_sides_relax_J_per_m2, contact_angle_degrees, electron_barrier_with_HSE06_edges_eV and barrier_range_over_the_middle_atoms_eV that aren't known to be sound are left out."}, "run_times": ["search of a film's placings with PET-MAD (180 atoms): 128 s on 16 vCPUs (Intel Xeon).", "r²SCAN+rVV10 relaxation of a slab, 5 runs (60 to 180 atoms): 34 to 943 s each on 16 vCPUs (AMD EPYC).", "r²SCAN+rVV10 levels of a slab (180 atoms): 182 s on 16 vCPUs (AMD EPYC)."]}